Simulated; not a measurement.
{"formula": "Pd2AuAl2", "space_group": "Cmc2_1", "property": "Mössbauer parameters", "of": {"nucleus": "197Au"}, "method": {"name": "r²SCAN", "program": "dft", "known_error": "Those of linear gold(I) were 11 to 38% too small, and those of square-planar gold(III) up to 1.9 mm/s off, most of all where the measured one is near zero."}, "notes": ["Spin–orbit coupling is left out, which can move the gradients at and beside Au. In our tests it moved some heavy elements' by next to nothing, and Bi's in Bi₂Se₃ by over half.", "The line was fitted to shifts from −1.47 to +2.45 mm/s, so one outside that range may be further off."], "structure": {"cell": {"a": 4.117, "b": 13.746, "c": 5.416}, "sites": [["Pd", "4a", 0, 0.026, 0], ["Pd", "4a", 0, 0.1741, 0.3923], ["Au", "4a", 0, 0.3746, 0.2332], ["Al", "4a", 0, 0.2113, 0.9342], ["Al", "4a", 0, 0.4298, 0.7516]], "relaxed_in": "r²SCAN", "starting_structure": "a calculated one from the Alexandria database"}, "values": {"sites": {"Au": {"isomer_shift_mm_per_s": null, "quadrupole_splitting_mm_per_s": 0.62, "Vzz_1e21_V_per_m2": 5.82, "asymmetry": 0.26, "Vzz_axis": "towards a neighbouring Al"}}}, "ground_state": {"method": "r²SCAN", "program": "dft", "energy_above_hull_meV_per_atom": 81, "magnetic_order": "none"}, "notes_on_the_results": {"notes": ["The parameters are for atoms at rest. Velocities are for the γ ray of 77.3 keV. The splitting has the sign of eQVzz, for the ground level's tabulated quadrupole moment Q of +547 mb (Stone, IAEA, INDC(NDS)-0833, 2021).", "At Au the isomer shift comes out as +2.48 mm/s.", "By Löwdin's projections in the DFT code, Au's d orbitals hold 9.59 electrons, and dxy + dx²−y² − (dxz + dyz)/2 − dz² is 0.00, with z along the axis of Vzz. These counts move charge from anions to cations, so they compare only between sites with like neighbours, and to about 0.03 electron. A positive imbalance makes Vzz more positive, but uneven p orbitals, which aren't counted, often outweigh it.", "The isomer shift is against a source in Pt, from the density at the nucleus by a straight line that is fitted to the measured shifts of 12 sites. It misses those by nearly a fifth of their range, so the shift isn't given as a value."]}, "run_times": {"this_property": ["r²SCAN single point with electric field gradients (10 atoms, 2,560 k-points): 1.9 min on 4 vCPUs (Intel Xeon).", "r²SCAN single point with electric field gradients on a coarser k-mesh as a check (10 atoms, 1,344 k-points): 2.7 min on 4 vCPUs (Intel Xeon).", "r²SCAN single point (10 atoms, 576 k-points): 81 s on 4 vCPUs (Intel Xeon).", "Together these used 24 vCPU-minutes."]}}